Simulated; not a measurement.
{"formula": "Ba2PdPoO6", "space_group": "Fm-3m", "property": "Bader charges", "method": {"name": "r²SCAN, with Bader's analysis of the density", "program": "our DFT code", "known_error": "In our tests on over 100 crystals, our DFT code's and VASP's mean charges of an element differed by 0.01 e in the median, and by about 0.3 e at most, in perchlorates, where our DFT code's match a calculation with all the electrons."}, "notes": ["A Bader charge is not an oxidation state: in a salt it's usually smaller, and in an alloy it also counts how the atoms share the space.", "Our own script averages the atoms' charges, and gives any maximum of the density on a bond between two like atoms of a non-metal or metalloid to those atoms.", "The values leave out spin–orbit coupling.", "The remaining notes are on the crystal's structure and ground state.", "Nearly all the compounds of Po from which the hull is built are copies of like elements' compounds, so a missing competing phase is likelier than usual.", "The ground state's two gaps alone don't show whether spin–orbit coupling has inverted the bands.", "Without spin–orbit coupling, the gap in r²SCAN of a compound of Pb, Bi or Po can be far wider than the real one, as it is in PbTe and Bi₂Te₃.", "With spin–orbit coupling a gap in r²SCAN is usually too narrow, unless the bands are inverted, so it needn't be nearer the real one than the gap without."], "structure": {"cell": {"a": 8.385}, "sites": [["Ba", "8c", 0.25, 0.25, 0.25], ["Pd", "4a", 0, 0, 0], ["Po", "4b", 0.5, 0.5, 0.5], ["O", "24e", 0.2429, 0, 0]], "relaxed_in": "r²SCAN", "starting_structure": "a guess, made by putting other elements into another crystal's structure, with its cell estimated from like compounds, by learned potentials and a fit to DFT's volumes"}, "values": {"mean_charges_e": {"Ba": 1.6, "Pd": 1.43, "Po": 2.53, "O": -1.19}, "mean_basin_volumes_Å3": {"Ba": 22.5, "Pd": 11.2, "Po": 13.4, "O": 13.0}}, "ground_state": {"method": "r²SCAN", "program": "our DFT code", "energy_above_hull_meV_per_atom": 0, "magnetic_order": "none"}, "run_times": {"this_property": ["Our DFT code, r²SCAN single point with Bader charges (10 atoms, 7×7×7 k-mesh): 20 s on 4 vCPUs (Intel Xeon)."]}}